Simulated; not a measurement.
{"formula": "K8Cr4UO18(NO3)2", "space_group": "P-1", "property": "relaxed structure and formation energy", "method": {"name": "r²SCAN", "program": "dft", "known_error": "On compounds of Pa to Cm in our tests, with or without rVV10, it missed over 50 measured formation enthalpies by 0.07 to 0.08 eV per atom and 147 volumes by 2.2% on average. Its competing phases and elements may have used any of our builds. Put on one zero, their energies agreed within 0.13 meV per atom in nine of ten, but about one magnetic run in fifty ended in another state."}, "notes": ["The values with spin–orbit coupling rest on a further run, with no atom moved. All the others leave it out. With Pa to Cm we haven't tested the coupling's effect on the formation energy against measurement, and it can differ much between functionals and between programs.", "The hull is built from a list of measured and predicted phases of these elements, in the same method. Most of those were relaxed by a learned potential and then loosely by DFT, which in a few left the potential's cell as it was.", "In our tests the cohesive energies of 22 transition metals missed by 0.4 eV per atom on average, and a compound carries its elements' errors in proportion.", "In our tests the cohesive energies of Th to Cm missed by up to 1 eV per atom.", "A label such as K1 counts that element's sites, in the structure's order.", "Our list of phases has no other structure of this formula, so none was compared.", "Uranium has no stable isotope, so this crystal is radioactive.", "Where empty 5f levels set the gap, that in r²SCAN can be far narrower than a hybrid functional's, and we haven't tested it against measurement.", "With spin–orbit coupling a gap in r²SCAN is usually too narrow, so it needn't be nearer the real one than the gap without."], "caution": "Some of these results are doubtful; see the notes after them.", "structure": {"cell": {"a": 6.993, "b": 9.712, "c": 9.688, "alpha": 105.84, "beta": 98.32, "gamma": 93.11}, "sites": [["K", "2i", -0.0067, 0.2632, 0.7529], ["K", "2i", 0.2581, 0.5098, 0.5433], ["K", "2i", 0.383, 0.0933, 0.3522], ["K", "2i", 0.3877, 0.6874, 0.9441], ["Cr", "2i", 0.1227, 0.8737, 0.6347], ["Cr", "2i", 0.1477, 0.3898, 0.1618], ["U", "1a", 0, 0, 0], ["N", "2i", 0.4974, 0.7023, 0.2916], ["O", "2i", 0.0095, 0.4705, 0.2739], ["O", "2i", 0.0175, 0.2411, 0.0398], ["O", "2i", 0.0129, 0.9844, 0.7637], ["O", "2i", 0.0406, 0.2468, 0.4759], ["O", "2i", 0.2185, 0.4958, 0.0728], ["O", "2i", 0.2287, 0.9661, 0.5465], ["O", "2i", 0.2608, 0.0059, 0.0456], ["O", "2i", 0.2841, 0.7942, 0.7138], ["O", "2i", 0.3352, 0.3445, 0.2533], ["O", "2i", 0.3801, 0.3653, 0.7745], ["O", "2i", 0.4112, 0.7933, 0.2433], ["O", "2i", 0.46, 0.6783, 0.4064]], "relaxed_in": "r²SCAN", "before_relaxation": {"source": "a measured one from the Crystallography Open Database", "space_group": "P-1", "cell": {"a": 7.04, "b": 9.734, "c": 9.757, "alpha": 105.85, "beta": 97.99, "gamma": 93.27}, "sites": [["K", "2i", 0.0063, 0.2601, 0.7558], ["K", "2i", 0.2551, 0.5123, 0.5428], ["K", "2i", 0.3766, 0.0909, 0.351], ["K", "2i", 0.3922, 0.6951, 0.9492], ["Cr", "2i", 0.1279, 0.8758, 0.6383], ["Cr", "2i", 0.1447, 0.3879, 0.1592], ["U", "1a", 0, 0, 0], ["N", "2i", 0.4954, 0.7033, 0.2966], ["O", "2i", 0.0094, 0.4736, 0.2707], ["O", "2i", 0.01, 0.2387, 0.0388], ["O", "2i", 0.0099, 0.9816, 0.7653], ["O", "2i", 0.0285, 0.2475, 0.4755], ["O", "2i", 0.221, 0.4891, 0.0681], ["O", "2i", 0.232, 0.9734, 0.5538], ["O", "2i", 0.2594, 0.0091, 0.0434], ["O", "2i", 0.2915, 0.7973, 0.7157], ["O", "2i", 0.3294, 0.3434, 0.2531], ["O", "2i", 0.3846, 0.3615, 0.7715], ["O", "2i", 0.3989, 0.7897, 0.2488], ["O", "2i", 0.4679, 0.6798, 0.4115]]}}, "values": {"formation_energy_eV_per_atom": -1.968, "energy_above_hull_meV_per_atom": 0, "cohesive_energy_eV_per_atom": 4.63, "band_gap_eV": 2.59, "gap_is_direct": true, "least_direct_gap_eV": 2.59, "density_g_per_cm3": 3.12, "volume_Å3_per_atom": 15.98, "magnetic_order": "none", "formation_energy_with_spin_orbit_eV_per_atom": -1.971, "band_gap_with_spin_orbit_eV": 2.45, "least_direct_gap_with_spin_orbit_eV": 2.45, "dimensions_of_bonding": 3, "is_polar": false, "nearest_neighbours_Å": {"N–O": 1.25, "Cr–O": 1.61, "U–O": 1.81, "K–O": 2.67}, "neighbours": {"K1": "8 O at 2.67 to 3.25 Å [2 more O at 3.40 to 3.47 Å]", "K2": "10 O at 2.74 to 3.26 Å", "K3": "9 O at 2.75 to 3.10 Å", "K4": "10 O at 2.73 to 3.36 Å [1 more O at 3.73 Å]", "Cr1 and Cr2": "4 O at 1.61 to 1.72 Å [CrO₄ tetrahedron]", "U": "6 O (2 at 1.81, 2 at 2.26 and 2 at 2.27 Å, the nearest two 180° apart) [UO₆ octahedron, uneven bonds, angles 87 to 93°]", "N": "3 O (2 at 1.25 and 1 at 1.26 Å)", "O1": "1 Cr at 1.63 Å and 4 K (3 at 2.67 to 2.84 and 1 at 3.26 Å)", "O2 and O3": "1 Cr at 1.71 to 1.72 Å, 1 U at 2.26 to 2.27 Å and 2 K at 2.75 to 2.97 Å", "O4": "1 Cr at 1.62 Å and 4 K (2 at 2.71 to 2.77 and 2 at 3.10 to 3.26 Å)", "O5": "1 Cr at 1.61 Å and 4 K at 2.81 to 3.40 Å", "O6": "1 Cr at 1.62 Å and 3 K (1 at 2.82, 1 at 2.89 and 1 at 3.25 Å)", "O7": "1 U at 1.81 Å and 2 K at 2.84 and 3.20 Å", "O8": "1 Cr at 1.62 Å and 3 K (1 at 2.73, 1 at 2.75 and 1 at 2.79 Å)", "O9": "1 Cr at 1.62 Å and 4 K at 2.87 to 3.22 Å", "O10": "1 N at 1.25 Å and 4 K at 2.79 to 3.15 Å", "O11 and O12": "1 N at 1.25 to 1.26 Å and 3 K at 2.78 to 2.86 Å"}, "shortest_distances_of_other_pairs_Å": {"K–N": 3.3, "K–Cr": 3.43, "K–K": 3.57, "Cr–U": 3.66, "K–U": 3.88}, "lowest_mixture_of_other_formulas": [{"formula": "K2Cr2O7", "space_group": "C2/c", "share_of_atoms": 0.423, "formation_energy_eV_per_atom": -2.031, "structure_is_from": "the Materials Project"}, {"formula": "KNO3", "space_group": "Pnma", "share_of_atoms": 0.256, "formation_energy_eV_per_atom": -1.059, "structure_is_from": "the Materials Project"}, {"formula": "K2CrO4", "space_group": "Pnma", "share_of_atoms": 0.179, "formation_energy_eV_per_atom": -2.149, "structure_is_from": "the Materials Project"}, {"formula": "K2U2O7", "space_group": "P2_1", "share_of_atoms": 0.141, "formation_energy_eV_per_atom": -3.075, "structure_is_from": "the Materials Project"}], "energy_above_that_mixture_meV_per_atom": -17}, "measured": ["Measured at an unlisted temperature: a = 7.040 Å, b = 9.734 Å, c = 9.757 Å, α = 105.85°, β = 97.99° and γ = 93.27° (Krivovichev and Burns, Zeitschrift für Kristallographie 218, 725, 2003; COD 8103823). The relaxed volume is 1.7% smaller. In the measured cell, the relaxed fractional coordinates put every atom within 0.12 Å of its measured place."], "notes_on_the_results": {"notes": ["DFT reaches this structure both by itself and after a learned potential has taken the relaxation's first steps. No distortion of lower symmetry was looked for, except any that an order of spins or orbitals brings, so the crystal may be unstable against one.", "Through its 4 O, each Cr shares a corner with 1 U. Through its 6 O, U shares corners with 4 Cr. Through its 3 O, N shares no corner. That count leaves out K.", "The formation energy is relative to bcc K, antiferromagnetic bcc Cr, α-U, N₂ molecules and O₂ molecules.", "The relaxed crystal is itself among the listed phases, one from the Materials Project, and the Materials Project or the COD lists a sample in its space group.", "No moments survive from a start with parallel spins.", "The band gap is direct, at the zone-boundary point k = (0.5, 0, 0). The conduction bands are as low at Γ, to within 0.01 eV. Here k is in the reciprocal axes of the conventional cell.", "Its band edges weren't searched for again with spin–orbit coupling, so its gap with that may be too wide."]}, "run_times": {"relaxation_and_ground_state": ["The learned potential PET-OMat, first guess at the structure, which DFT may not use (39 atoms): 16 s on 4 vCPUs (AMD EPYC).", "r²SCAN single point, 4 runs (39 atoms): from 9 s (12 k-points) to 29 s (72 k-points) on 16 vCPUs (AMD EPYC), summing to 81 s.", "r²SCAN relaxation, 2 runs (39 atoms): 1.7 min (12 k-points, 7 steps) and 3.9 min (18 k-points, 15 steps) on 16 vCPUs (AMD EPYC).", "r²SCAN single point with band energies, 2 runs (39 atoms, 18 k-points): 24 s (bands at 38 k-points) and 32 s (bands at 77 k-points) on 16 vCPUs (AMD EPYC).", "r²SCAN+SOC single point with band energies (39 atoms, 12 k-points, bands at 13 k-points): 36 s on 16 vCPUs (AMD EPYC).", "Together these used 2.3 vCPU-hours."]}}